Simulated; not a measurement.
{"formula": "ScTi2V", "space_group": "P4/mmm", "property": "relaxed structure and formation energy", "method": {"name": "r²SCAN", "program": "dft", "known_error": "On magnetic metals in our tests, it missed measured formation enthalpies by 0.08 eV per atom and volumes by 2% on average. Its competing phases and elements may have used any of our builds. Put on one zero, their energies agreed within 0.13 meV per atom in nine of ten, but about one magnetic run in fifty ended in another state."}, "notes": ["A learned potential took the relaxation's first steps, and DFT finished it. No distortion of lower symmetry was looked for, except any that an order of spins or orbitals brings, so the crystal may be unstable against one.", "The hull is built from a list of measured and predicted phases of these elements, in the same method. Most of those were relaxed by a learned potential and then loosely by DFT, which in a few left the potential's cell as it was.", "In our tests the cohesive energies of 22 transition metals missed by 0.4 eV per atom on average, and a compound carries its elements' errors in proportion.", "The states at the Fermi level are averaged over about 0.1 eV.", "Our list of phases has no other structure of this formula, so none was compared.", "r²SCAN can give a metal moments that are too large, or that the real one lacks, and can choose the wrong order."], "caution": "Some of these results are doubtful; see the notes after them.", "structure": {"cell": {"a": 3.292, "c": 6.88}, "sites": [["Sc", "1a", 0, 0, 0], ["Ti", "2h", 0.5, 0.5, 0.2994], ["V", "1b", 0, 0, 0.5]], "relaxed_in": "r²SCAN", "before_relaxation": {"source": "a calculated one from the Alexandria database", "space_group": "P4/mmm", "cell": {"a": 3.256, "c": 6.77}, "sites": [["Sc", "1a", 0, 0, 0], ["Ti", "2h", 0.5, 0.5, 0.2999], ["V", "1b", 0, 0, 0.5]]}}, "values": {"formation_energy_eV_per_atom": 0.081, "energy_above_hull_meV_per_atom": 87, "cohesive_energy_eV_per_atom": 4.44, "band_gap_eV": 0.0, "states_at_fermi_level_per_eV_per_atom": 0.8, "unenhanced_sommerfeld_coefficient_mJ_per_K2_per_mol_of_atoms": 1.88, "density_g_per_cm3": 4.27, "volume_Å3_per_atom": 18.64, "magnetic_order": "ferrimagnetic", "kind_of_order_is_decided_in_this_method": false, "net_moment_μB_per_formula_unit": 0.12, "dimensions_of_bonding": 3, "is_polar": false, "nearest_neighbours_Å": {"Ti–V": 2.71, "Sc–Ti": 3.11}, "neighbours": {"Sc": "8 Ti at 3.11 Å, 4 Sc at 3.29 Å and 2 V at 3.44 Å", "Ti": "4 V at 2.71 Å, 5 Ti (1 at 2.76 and 4 at 3.29 Å) and 4 Sc at 3.11 Å", "V": "8 Ti at 2.71 Å, 4 V at 3.29 Å and 2 Sc at 3.44 Å"}, "lowest_mixture_of_other_formulas": [{"formula": "TiV2", "space_group": "I4/mmm", "share_of_atoms": 0.375, "formation_energy_eV_per_atom": -0.016, "structure_is_from": "Alexandria"}, {"formula": "Ti", "share_of_atoms": 0.375}, {"formula": "Sc", "share_of_atoms": 0.25}], "energy_above_that_mixture_meV_per_atom": 87}, "notes_on_the_results": {"notes": ["The formation energy is relative to hcp Sc (ferromagnetic in r²SCAN, unlike the real metal; the moments lower that metal by about 40 meV per Sc atom), ω-Ti (lower in r²SCAN than its usual form) and bcc V.", "The magnetic order is undecided, since the lowest states are too close to rank with confidence."]}, "run_times": {"relaxation_and_ground_state": ["The learned potential PET-OMat, first guess at the structure, which DFT may not use (4 atoms): 11 s on 4 vCPUs (AMD EPYC).", "r²SCAN single point, 2 runs (4 atoms, spin-polarised): 38 s (128 k-points) and 1.7 min (576 k-points, light settings) on 4 vCPUs (AMD EPYC).", "r²SCAN relaxation (4 atoms, 512 k-points, spin-polarised, 5 steps): 18 s on 4 vCPUs (AMD EPYC).", "r²SCAN relaxation, 4 runs (spin-polarised): from 15 s (4 atoms, 2,744 k-points, 5 steps) to 38 s (8 atoms, 256 k-points, 9 steps) on 16 vCPUs, summing to 1.8 min.", "r²SCAN single point, 8 runs (light settings): from 5 s (4 atoms, 576 k-points) to 26 s (8 atoms, 288 k-points, spin-polarised) on 4 vCPUs (AMD EPYC), summing to 2.2 min.", "r²SCAN single point, 4 runs (spin-polarised): from 12 s (16 atoms, 144 k-points, light settings) to 25 s (8 atoms, 1,452 k-points) on 16 vCPUs (AMD EPYC), summing to 77 s.", "r²SCAN single point with band energies (4 atoms, 2,904 k-points, bands at 270 k-points, spin-polarised): 13 s on 16 vCPUs (AMD EPYC).", "Together these used 72 vCPU-minutes."]}}